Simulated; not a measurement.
{"property": "capture of carriers at a defect's level", "host": "β-Si₃N₄", "formula": "Si3N4", "space_group": "P6_3/m", "defect": "Ta on a site of Si", "symbol": "Ta_Si", "level": "(+1/0)", "series": ["Capture at the levels of Ta_Si in β-Si₃N₄", "Capture at the (+1/0) level of Ta_Si in β-Si₃N₄, alone and with a neighbouring defect", "Capture at the (+1/0) level of defects on a site of Si in β-Si₃N₄", "Capture at the (+1/0) level of Ta on a cation's site, in several hosts"], "method": "Every value is calculated by DFT, and not measured, in our plane-wave PAW DFT code. Each is under its method's name: the screened hybrid HSE06; DD-r²SCAN, which is r²SCAN with a share of 1/ε∞ = 0.248 of unscreened exact exchange; the middle-range hybrid HISS; or plain r²SCAN, whose gap is too narrow. The cell has 168 sites, on r²SCAN's lattice, with one mean-value k-point and smooth cutoffs centred on 480 eV (HSE06 and HISS) and 510 eV (DD-r²SCAN and r²SCAN). Each charge's start came from a search of many sites, shapes and spins in r²SCAN and HSE06. HSE06 relaxed those starts. To find two states that a downhill path joins, one charge's structure is then given the other charge and relaxed. Each method relaxed both states at those spins, and followed each along the line through the minima, with closed shells kept unpolarised. Lower electronic states were searched for at both minima's structures, and not at the other points. The points take a looser SCF tolerance than the default, which moved a test's energy by under 0.2 meV. Where the carrier leaves its orbital on the defect, the difference of the two curves is extended as a straight line. Levels have Kumagai and Oba's correction (Phys. Rev. B 89, 195205), and count from that method's own band edges. The ions beyond the cell are added, as a second vibration that a point charge displaces, to the relaxation energies, Huang–Rhys factors, light, barriers and cross-sections. Cross-sections follow Alkauskas, Yan and Van de Walle (Phys. Rev. B 90, 075202), on each method's anharmonic curves. All take HSE06's electron–phonon coupling with the bands within 26 meV of the edge, uncorrected for the cell's charge, and a point charge's Sommerfeld factor at HSE06's harmonic mean mass. That analysis is by our own code. There is no spin–orbit coupling, dispersion term, vibrational entropy or narrowing of the gap by vibrations.", "lab_check": {"result": "This kind missed most of the marks that were set before it was compared with measurements. Only its levels passed. The figures are HSE06's, mostly for Si, Ge and GaN, and no gate oxide or silicon nitride was checked.", "levels": "Passed in HSE06 and DD-r²SCAN, and missed in the other two. 55 of 57 were found, and missed by 0.13 eV on average (10% of the gap), and by up to 0.67. DD-r²SCAN's missed by 0.13, HISS's by 0.18 and r²SCAN's by 0.28. Differences within a host missed by 0.14 eV, which is 90% of their mean size, though those over 0.2 eV had the right sign in 93% of pairs. The only three in oxides (Ga₂O₃ and ZnO) were all about 0.4 eV too shallow (34 to 71% of their depth). HSE06's gaps of GaN and AlN are 8% too narrow, and the other hybrids' 5 to 16% too wide. Oxides' gaps may be further off.", "relaxation_energies": "Missed. 20 were too large by 0.17 eV on average (53% of the measured mean), as an offset and not a factor, and the other hybrids' were larger still. In GaN about 0.07 eV of that comes from how the measured ones are defined. Changes within a host were good to 28%, and those over 0.1 eV had the right sign in 96% of pairs. Ten phonon energies were 37% too low, largely as they leave out the ions beyond the cell.", "light": "Missed. All 16 energies were too low, by 0.45 eV on average (17%; DD-r²SCAN's missed by 12% and HISS's by 11%) and by up to 1.3 in ZnO, though changes over 0.2 eV within a host all had the right sign. Ten widths in GaN were within 11% on average, but their order was unreliable.", "cross_sections": "Missed badly. 30 of 44 got a value. The 16 that release under three times their relaxation energy were off by a median factor of 10, and by up to 10⁵. The other 14 were off by a median factor of about 6,000, and by up to 10¹⁰ or more, nearly all too low, as were all 7 at attractive centres.", "barriers": "Missed. The cross-sections' own had a value for only 11, which missed by 0.02 eV on average, or as much as their size. Of the 16 classical barriers on the curves, 8 were under 0.1 eV, and the rest were 0.12 to 2.3 eV. So a high barrier or a small cross-section here doesn't show that the real capture is slow."}, "known_error": "A random sample, of 69 levels of 25 defects, was repeated in HSE06 in a cell about twice as large, at one k-point. In gaps over 2 eV the levels moved by 0.3% of the gap on average, the relaxation energies by 1.5% of their mean and the barriers by 5% of theirs. In narrower gaps those were 1.3%, 7% and 27%, the last mostly in a few cases. Cross-sections typically moved under twofold, but at worst by over 10⁵ (in Ge). By the later, fuller set of those repeats, about one in nine distances between the minima, and one in seven Huang–Rhys factors, moved by 10% or more. Searching 26 crossings in all coordinates changed their barriers by about 20% of their mean, and lowered 5 by over 0.1 eV. In a small cell, VASP's HSE06 repeated 172 sums of the two relaxation energies to 0.3% of their mean in the wider gaps, and to 0.5% in the narrower. In one more it ended in another electronic state, and was 55% higher. A barrier that rests on an extended curve is rough. Searching 47 defects again, with three times the random moves, found a state that was over 0.1 eV lower at 5 of their 154 stable charges (3%), all in oxides.", "definitions": "Q is the mass-weighted distance along the straight line from the higher charge's minimum (x = 0) to the lower's (x = 1). A charge's relaxation energy is its energy at the other's structure above its own minimum. Its phonon energy is from the cell's curvature along Q about that minimum, and its Huang–Rhys factor counts the phonons in its relaxation. A barrier on the curves is the least classical energy at which the two states meet, with the carrier at its band's edge. Tunnelling or a crossing off the line can make a real activation energy far lower, and a repulsive centre's field adds to it. Marcus's is (released − λ)²/4λ, for the mean relaxation energy λ, where the two are within twofold. A capture is inverted if it releases more than the final charge's relaxation energy. Light's energies are vertical ones, between the level and that band's edge. They're given where they lie in the gap and both charges keep the carrier on the defect, and don't show that it glows. A width is at half height, for a Gaussian. It takes one vibration along the line for all those in the cell, and so is narrower than they would give wherever soft and stiff ones both take part. A cross-section is for direct capture by many phonons alone, into one final structure, and is the coefficient over √(3kT/m), with the density-of-states mass. It leaves out capture through excited or hydrogen-like states, other vibrations, Auger capture and light, so a real one can be far larger. The carrier is taken to be in its band, though many oxides trap holes by themselves. A host's atom between the sites, with an empty site beside it, has sometimes just swung aside by about 1 Å, with its bonds whole. A small v is a vacancy.", "band_gap_eV": {"HSE06": 5.77, "DD-r²SCAN": 6.95, "HISS": 6.62, "r²SCAN": 4.99}, "level_above_valence_band_eV": {"HSE06": 3.07, "DD-r²SCAN": 3.56, "HISS": 3.5, "r²SCAN": 2.52}, "distance_between_the_minima_u½Å": {"HSE06": 1.86, "DD-r²SCAN": 1.76, "HISS": 1.71, "r²SCAN": 1.86}, "longest_move_of_an_atom_Å": {"HSE06": 0.12, "DD-r²SCAN": 0.11, "HISS": 0.11, "r²SCAN": 0.12}, "part_of_each_relaxation_energy_from_ions_beyond_the_cell_eV": 0.21, "states": [{"charge": 1, "net_spin_μB": 0, "structure_in_HSE06": "One Ta lies on a 4-fold site of Si, with 5 N at 1.91 to 2.87 Å.", "relaxation_energy_eV": {"HSE06": 0.76, "DD-r²SCAN": 0.79, "HISS": 0.8, "r²SCAN": 0.76}, "phonon_energy_meV": {"HSE06": 37, "DD-r²SCAN": 40, "HISS": 42, "r²SCAN": 37}, "Huang_Rhys_factor": {"HSE06": 17.0, "DD-r²SCAN": 16.0, "HISS": 16.0, "r²SCAN": 16.0}}, {"charge": 0, "net_spin_μB": 1, "structure_in_HSE06": "One Ta lies on a 4-fold site of Si, with 5 N at 1.94 to 2.73 Å.", "relaxation_energy_eV": {"HSE06": 0.72, "DD-r²SCAN": 0.76, "HISS": 0.77, "r²SCAN": 0.71}, "phonon_energy_meV": {"HSE06": 36, "DD-r²SCAN": 39, "HISS": 40, "r²SCAN": 35}, "Huang_Rhys_factor": {"HSE06": 16.0, "DD-r²SCAN": 16.0, "HISS": 16.0, "r²SCAN": 16.0}}], "electron_capture": {"reaction": "Ta_Si(+1) + e⁻ → Ta_Si(0)", "centre": "attractive", "energy_released_eV": {"HSE06": 2.69, "DD-r²SCAN": 3.39, "HISS": 3.12, "r²SCAN": 2.47}, "barrier_rests_on_an_extended_curve_in": "DD-r²SCAN and HISS", "barrier_on_the_curves_eV": {"DD-r²SCAN": "over 2.5", "HISS": "over 2.5"}, "Marcus's_barrier_eV": {"HSE06": 1.28, "DD-r²SCAN": 2.21, "HISS": 1.75, "r²SCAN": 1.03}, "emitted_light_eV": {"HSE06": 1.97, "DD-r²SCAN": 2.63, "HISS": 2.36, "r²SCAN": 1.76}, "its_width_at_0_K_eV": {"HSE06": 0.49, "DD-r²SCAN": 0.51, "HISS": 0.52, "r²SCAN": 0.49}, "absorbed_light_that_frees_the_carrier_eV": {"HSE06": 3.45, "DD-r²SCAN": 4.18, "HISS": 3.92, "r²SCAN": 3.22}, "doubts_on_the_cross_section": "In HSE06 the capture releases over three times its relaxation energy, where one vibration gives far too little, and other routes usually take over. An attractive centre often captures much faster through its hydrogen-like states.", "direct_multiphonon_cross_section_at_300_K_cm²": {"HSE06": 3.9e-22, "DD-r²SCAN": "under 1e-24", "HISS": 1.5e-24, "r²SCAN": 8.8e-21}, "in_HSE06": {"coupling_eV_per_u½Å": 0.044, "coupling_taken_at": "Ta_Si(0)", "Sommerfeld_factor_at_300_K": 14.0, "coefficient_at_300_K_cm³_per_s": 5.4e-15, "cross_section_cm²": {"150 K": 2.5e-22, "450 K": 1.1e-21}, "its_activation_energy_near_300_K_eV": 0.04}}, "hole_capture": {"reaction": "Ta_Si(0) + h⁺ → Ta_Si(+1)", "centre": "neutral", "energy_released_eV": {"HSE06": 3.07, "DD-r²SCAN": 3.56, "HISS": 3.5, "r²SCAN": 2.52}, "barrier_on_the_curves_eV": {"DD-r²SCAN": "over 2.5"}, "Marcus's_barrier_eV": {"HSE06": 1.84, "DD-r²SCAN": "over 2.5", "HISS": 2.36, "r²SCAN": 1.09}, "emitted_light_eV": {"HSE06": 2.31, "DD-r²SCAN": 2.77, "HISS": 2.7, "r²SCAN": 1.76}, "its_width_at_0_K_eV": {"HSE06": 0.51, "DD-r²SCAN": 0.53, "HISS": 0.53, "r²SCAN": 0.51}, "absorbed_light_that_frees_the_carrier_eV": {"HSE06": 3.8, "DD-r²SCAN": 4.32, "HISS": 4.27, "r²SCAN": 3.23}, "doubts_on_the_cross_section": "In HSE06 the capture releases over three times its relaxation energy, where one vibration gives far too little, and other routes usually take over.", "direct_multiphonon_cross_section_at_300_K_cm²": {"HSE06": "under 1e-24", "DD-r²SCAN": "under 1e-24", "HISS": "under 1e-24", "r²SCAN": 4.3e-23}, "in_HSE06": {"coupling_eV_per_u½Å": 0.0053, "coupling_taken_at": "Ta_Si(+1)", "Sommerfeld_factor_at_300_K": 1.0}}, "agreement_between_methods": {"the_level_lies": {"in the gap's upper half": "HSE06, DD-r²SCAN, HISS and r²SCAN"}, "the_lower_barrier_on_the_curves_is": {"the hole's": "HSE06 and r²SCAN", "neither, within 0.05 eV or both too high": "DD-r²SCAN and HISS"}, "the_electron's_capture_is": {"inverted": "HSE06, DD-r²SCAN, HISS and r²SCAN"}, "the_hole's_capture_is": {"inverted": "HSE06, DD-r²SCAN, HISS and r²SCAN"}, "range_of_λ_among_the_hybrids_as_percent_of_its_mean": 5}, "atoms_in_HSE06": {"orbital_that_takes_the_carrier": "By Löwdin's projections at x = 0.5 and one k-point, which can make like atoms differ, it has 69% on Ta1 (mostly d) and 7% on N4 (mostly p), and 1% on the half of the atoms that is furthest from the defect.", "bonds_and_near_distances_that_change_most_Å_from_+1_to_0": ["N5–Ta1 2.868 → 2.733", "N4–Ta1 1.915 → 2.015", "N2–Ta1 1.908 → 1.954", "Si1–N3 1.728 → 1.688", "Si2–N1 1.728 → 1.688", "Si3–N2 1.729 → 1.690"], "columns": "atom | place at x = 0, in Å from the defect's middle | move to x = 1, in Å | moments at x = 0 and 1, in μB | Bader charges likewise", "nearest_atoms": ["Ta1 | 0.00 0.00 0.00 | -0.12 0.03 0.00 | 0.00 0.62 | 2.67 2.33", "N1 | -0.79 -0.56 -1.65 | 0.00 0.00 -0.08 | 0.00 0.03 | -2.09 -2.18", "N2 | 0.37 1.87 0.00 | -0.01 0.05 0.00 | 0.00 0.02 | -2.09 -2.16", "N3 | -0.79 -0.56 1.65 | 0.00 0.00 0.08 | 0.00 0.03 | -2.09 -2.18", "N4 | 1.76 -0.76 0.00 | -0.03 -0.03 0.00 | 0.00 0.04 | -2.08 -2.19", "Si1 | 0.12 -0.02 3.01 | 0.02 0.00 0.02 | 0.00 0.01 | 3.19 3.19", "Si2 | 0.12 -0.02 -3.01 | 0.02 0.00 -0.02 | 0.00 0.01 | 3.19 3.19"]}, "curves_in_HSE06": {"columns": "x | Q in u½Å | the cell's energy in eV above its own minimum, of Ta_Si(+1) | of Ta_Si(0). Brackets mark a point that the curve leaves out, as one charge's electrons are changing their state there or before it, and a dash one that wasn't obtained.", "points": ["-2.06 | -3.85 | 2.611 | (4.476)", "-1.53 | -2.85 | 1.408 | 3.092", "-0.50 | -0.93 | 0.144 | 1.135", "0.00 | 0.00 | 0.000 | 0.515", "0.25 | 0.47 | 0.035 | 0.292", "0.50 | 0.93 | 0.141 | 0.131", "0.75 | 1.40 | 0.314 | 0.033", "1.00 | 1.86 | 0.555 | 0.000", "1.52 | 2.83 | 1.260 | 0.143", "2.06 | 3.84 | 2.287 | 0.603", "2.61 | 4.86 | 3.625 | 1.402", "3.18 | 5.93 | 5.330 | 2.601"]}, "host_crystal": {"primitive_cell_Å": ["0.0000 0.0000 -2.9061", "3.8027 -6.5865 0.0000", "-7.6055 0.0000 0.0000"], "supercell_matrix": [[0, 2, 1], [0, 1, -1], [-4, -1, 0]], "nearest_image_Å": 13.2, "means_over_directions_in_r²SCAN": {"optical_permittivity": 4.02, "static_permittivity": 7.75, "mean_longitudinal_optical_phonon_meV": 130}, "masses_of_one_band_and_valley_in_HSE06": {"electron": {"density_of_states": 0.71, "harmonic_mean": 0.47}, "hole": {"density_of_states": 1.0, "harmonic_mean": 0.96}}}, "run_times": ["HSE06 relaxation and search for lower electronic states in our DFT code, 3 runs (168 atoms): 21 to 24 s each on one H200.", "HSE06 in our DFT code: both charges' relaxations, the points of both curves, and the searches for lower electronic states (168 atoms): 167 s on one H200.", "HSE06 relaxation of the perfect supercell, and band edges in the primitive cell, in our DFT code (168 atoms): 27 s on one H200.", "HSE06 electron–phonon couplings with the band edges in our DFT code (168 atoms): 103 s on one H200.", "DD-r²SCAN in our DFT code: both charges' relaxations, the points of both curves, and the searches for lower electronic states (168 atoms): 180 s on one H200.", "DD-r²SCAN relaxation of the perfect supercell, and band edges in the primitive cell, in our DFT code (168 atoms): 17 s on one H200.", "HISS in our DFT code: both charges' relaxations, the points of both curves, and the searches for lower electronic states (168 atoms): 226 s on one H200.", "HISS relaxation of the perfect supercell, and band edges in the primitive cell, in our DFT code (168 atoms): 37 s on one H200.", "r²SCAN in our DFT code: both charges' relaxations, the points of both curves, and the searches for lower electronic states (168 atoms): 539 s on 32 vCPUs (Intel Xeon).", "r²SCAN relaxation of the perfect supercell, and band edges in the primitive cell, in our DFT code (168 atoms): 12 s on 32 vCPUs (AMD EPYC)."]}